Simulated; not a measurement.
{"formula": "CrRh2Au", "space_group": "P4/mmm", "property": "altermagnetism and spin splitting", "method": {"name": "r²SCAN", "program": "dft", "known_error": "Its classing of a given order agreed with a second analysis for all 137 antiferromagnets in our tests, so it is as sure as the calculated order and structure."}, "notes": ["In the calculated order, spins are opposed in all of the Cr–Cr pairs at 2.73 Å and in none at 3.86 Å. The real crystal's pattern can be another.", "The values leave out spin–orbit coupling.", "The remaining notes are on the crystal's structure and ground state.", "r²SCAN puts the magnetic metals Cr, Fe and Co too low in energy beside many of their compounds, so one that has been made can seem unstable, most of all where that element is among its competing phases.", "r²SCAN can give a metal moments that are too large, or that the real one lacks, and can choose the wrong order."], "values": {"is_altermagnet": false, "largest_spin_moment_within_a_sphere_μB": 2.58}, "structure": {"cell": {"a": 2.729, "c": 7.79}, "sites": [["Cr", "1a", 0, 0, 0], ["Rh", "2h", 0.5, 0.5, 0.2247], ["Au", "1b", 0, 0, 0.5]], "relaxed_in": "r²SCAN", "starting_structure": "a calculated one from the Alexandria database"}, "ground_state": {"method": "r²SCAN", "program": "dft", "energy_above_hull_meV_per_atom": 82, "magnetic_order": "antiferromagnetic"}, "notes_on_the_results": {"notes": ["It isn't an altermagnet, since a translation takes one spin's atoms to the other's, which makes the two spins' bands the same at every k-point. None of the orders that were searched is one."]}}